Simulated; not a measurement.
{"formula": "Mg4PtSn3", "space_group": "P4/mmm", "property": "relaxed structure and formation energy", "method": {"name": "r²SCAN", "program": "our DFT code", "known_error": "On alloys and other crystals with few anions or none in our tests, it missed measured formation enthalpies by 0.05 eV per atom and volumes by 1.5% on average. Its competing phases and elements may have used any of our builds. Put on one zero, their energies agreed within 0.13 meV per atom in nine of ten, but about one magnetic run in fifty ended in another state."}, "notes": ["A learned potential took the relaxation's first steps, and DFT finished it. No distortion of lower symmetry was looked for, except any that an order of spins or orbitals brings, so the crystal may be unstable against one.", "The values with spin–orbit coupling rest on a further run, with no atom moved. All the others leave it out. In our tests on six compounds, our DFT code and VASP differed by 0.01 eV per atom on average in the coupling's effect on the formation energy.", "The hull is built from a list of measured and predicted phases of these elements, in the same method. Most of those were relaxed by a learned potential and then loosely by DFT, which in a few left the potential's cell as it was.", "In our tests the cohesive energies of 22 transition metals missed by 0.4 eV per atom on average, and a compound carries its elements' errors in proportion.", "The states at the Fermi level are averaged over about 0.1 eV.", "A label such as Mg1 counts that element's sites, in the structure's order.", "The formation energy is relative to hcp Mg, fcc Pt and grey Sn.", "Our list of phases has no other structure of this formula, so none was compared.", "r²SCAN puts grey tin, the reference for Sn, about 0.1 eV per atom too far below white tin, the metal (against the real difference in Mehl et al., arXiv:2010.07168). So a metal's formation energy can be about 0.1 eV too high for each Sn atom, as our fit to measured intermetallics also finds, with a wide scatter. That changes its energy above the hull only where elemental Sn is a competing phase."], "structure": {"cell": {"a": 3.205, "c": 16.626}, "sites": [["Mg", "2g", 0, 0, 0.0922], ["Mg", "2g", 0, 0, 0.3654], ["Pt", "1c", 0.5, 0.5, 0], ["Sn", "1d", 0.5, 0.5, 0.5], ["Sn", "2h", 0.5, 0.5, 0.2328]], "relaxed_in": "r²SCAN", "before_relaxation": {"source": "a calculated one from the Alexandria database", "space_group": "P4/mmm", "cell": {"a": 3.29, "c": 16.119}, "sites": [["Mg", "2g", 0, 0, 0.0922], ["Mg", "2g", 0, 0, 0.3634], ["Pt", "1c", 0.5, 0.5, 0], ["Sn", "1d", 0.5, 0.5, 0.5], ["Sn", "2h", 0.5, 0.5, 0.2301]]}}, "values": {"formation_energy_eV_per_atom": -0.283, "energy_above_hull_meV_per_atom": 137, "cohesive_energy_eV_per_atom": 3.07, "band_gap_eV": 0.0, "states_at_fermi_level_per_eV_per_atom": 0.38, "unenhanced_sommerfeld_coefficient_mJ_per_K2_per_mol_of_atoms": 0.9, "density_g_per_cm3": 6.31, "volume_Å3_per_atom": 21.35, "magnetic_order": "none", "formation_energy_with_spin_orbit_eV_per_atom": -0.272, "band_gap_with_spin_orbit_eV": 0.0, "states_at_fermi_level_with_spin_orbit_per_eV_per_atom": 0.36, "dimensions_of_bonding": 3, "is_polar": false, "nearest_neighbours_Å": {"Mg–Pt": 2.74, "Mg–Sn": 3.16}, "neighbours": {"Mg1": "4 Pt at 2.74 Å, 5 Mg (1 at 3.07 and 4 at 3.20 Å) and 4 Sn at 3.26 Å", "Mg2": "8 Sn (4 at 3.16 and 4 at 3.18 Å) and 4 Mg at 3.20 Å", "Pt": "8 Mg at 2.74 Å [cube]", "Sn1": "8 Mg at 3.18 Å and 4 Sn at 3.20 Å [cuboctahedron]", "Sn2": "8 Mg (4 at 3.16 and 4 at 3.26 Å) and 4 Sn at 3.20 Å [cuboctahedron]"}, "shortest_distances_of_other_pairs_Å": {"Pt–Pt": 3.2, "Pt–Sn": 3.87}, "lowest_mixture_of_other_formulas": [{"formula": "Mg2Sn", "space_group": "Fm-3m", "share_of_atoms": 0.562, "formation_energy_eV_per_atom": -0.26, "structure_is_from": "the Materials Project"}, {"formula": "MgPtSn", "space_group": "F-43m", "share_of_atoms": 0.375, "formation_energy_eV_per_atom": -0.731, "structure_is_from": "OQMD"}, {"formula": "Sn", "share_of_atoms": 0.062}], "energy_above_that_mixture_meV_per_atom": 137}, "notes_on_the_results": {"notes": ["No lower state came from starting with parallel or opposed spins."]}, "run_times": {"relaxation_and_ground_state": ["The learned potential PET-MAD, first guess at the structure, which DFT may not use (8 atoms): 13 s on 4 vCPUs (AMD EPYC).", "Our DFT code, r²SCAN single point, 7 runs: from 9 s (8 atoms, 50 k-points, spin-polarised) to 37 s (16 atoms, 128 k-points, spin-polarised, light settings) on 4 vCPUs, summing to 2.4 min.", "Our DFT code, r²SCAN single point (16 atoms, 128 k-points, spin-polarised, light settings): 7 s on 16 vCPUs (AMD EPYC).", "Our DFT code, r²SCAN relaxation, 2 runs (8 atoms, 256 k-points): 15 s (4 steps) and 18 s (5 steps) on 4 vCPUs.", "Our DFT code, r²SCAN relaxation (8 atoms, 484 k-points, 7 steps): 16 s on 16 vCPUs (AMD EPYC).", "Our DFT code, r²SCAN single point with band energies (8 atoms, 288 k-points, bands at 145 k-points): 8 s on 16 vCPUs (AMD EPYC).", "Our DFT code, r²SCAN single point with density of states (8 atoms, 100 k-points, 800-point k-mesh for the density of states): 14 s on 4 vCPUs (AMD EPYC).", "Our DFT code, r²SCAN+SOC single point with density of states (8 atoms, 100 k-points, 800-point k-mesh for the density of states): 13 s on 16 vCPUs (AMD EPYC).", "Together these used 25 vCPU-minutes."]}}